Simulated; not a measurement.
{"formula": "LiVP2O7", "space_group": "P2_1", "property": "dielectric response", "method": {"name": "r²SCAN+U (U = 1 eV on V) finite displacements for the vibrations and the Born charges, by forces and Berry phases, and HSE06 perturbation theory for the electronic permittivity, at 0 K, in its magnetic order", "program": "dft", "known_error": "In our tests of this method on magnetic insulators in which HSE06 gave a value, most of them with a U, the electronic permittivity was typically 5% from the measured one (12 crystals, whose mean errors reached 10%), and the static one typically 7% (15, many measured at room temperature, whose mean errors reached 21%)."}, "notes": ["Perturbation theory here doesn't take r²SCAN with spin, so the electronic permittivity is HSE06's, on the same structure.", "The indices and the reflectance, at normal incidence, hold well below the gap and above the vibrations, and the polarisability is by Clausius and Mossotti's relation. A single permittivity is a mean over directions, and the single index and the reflectance follow from the mean electronic permittivity. The principal indices are listed lowest first, and the birefringence is their spread.", "Tensors have x along a and y in the plane of a and b, and a Born tensor is that of the atom at its site's listed position, with a row for each direction of the field. An element's sites are numbered in the structure's order.", "The listed frequencies are harmonic, at Γ and transverse, with each degenerate set given once. Stability away from Γ wasn't calculated.", "The static permittivity is for a cell that keeps its shape, so it leaves out any part from a piezoelectric strain.", "The remaining notes are on the crystal's structure and ground state.", "In our tests on oxides, the gap in r²SCAN with a U missed measured ones by 0.5 eV on average, and was about as often too wide as too narrow.", "r²SCAN+U can choose the wrong magnetic order, or give one to a crystal that really has none."], "structure": {"cell": {"a": 4.819, "b": 8.16, "c": 6.989, "beta": 108.83}, "sites": [["Li", "2a", 0.1733, 0, 0.1685], ["V", "2a", 0.2143, 0.359, 0.2275], ["P", "2a", 0.213, 0.0733, 0.5853], ["P", "2a", 0.4025, 0.6798, 0.0244], ["O", "2a", 0.0506, 0.5345, 0.3505], ["O", "2a", 0.1341, 0.1586, 0.3827], ["O", "2a", 0.1885, 0.8229, 0.9809], ["O", "2a", 0.2477, 0.516, 0.0072], ["O", "2a", 0.3898, 0.1819, 0.0999], ["O", "2a", 0.3997, 0.9216, 0.5888], ["O", "2a", 0.4058, 0.2064, 0.7439]], "relaxed_in": "r²SCAN+U (U = 1 eV on V)", "starting_structure": "a calculated one from the Materials Project"}, "values": {"static_permittivity": 6.61, "electronic_permittivity": 2.78, "ionic_permittivity": 3.83, "refractive_index": 1.67, "principal_refractive_indices": [1.639, 1.657, 1.702], "birefringence": 0.062, "reflectance_below_the_gap": 0.062, "electronic_polarisability_Å3_per_formula_unit": 11.5, "static_permittivity_tensor": [[7.58, 0, -0.02], [0, 5.94, 0], [-0.02, 0, 6.29]], "electronic_permittivity_tensor": [[2.89, 0, -0.02], [0, 2.75, 0], [-0.02, 0, 2.69]], "born_charges_e": [{"site": "Li", "mean": 1.11, "tensor": [[1.01, 0.02, 0.06], [-0.04, 1.14, 0.07], [-0.02, 0.17, 1.19]]}, {"site": "V", "mean": 3.74, "tensor": [[4.26, -0.54, -0.01], [0.31, 3.67, 0.44], [-0.05, 0.14, 3.27]]}, {"site": "P1", "mean": 3.98, "tensor": [[4.32, -0.4, -0.34], [0.41, 3.59, -0.65], [0.09, -0.3, 4.03]]}, {"site": "P2", "mean": 3.82, "tensor": [[4.1, -0.24, -0.04], [0.38, 3.71, -0.9], [-0.15, -0.73, 3.64]]}, {"site": "O1", "mean": -1.88, "tensor": [[-2.86, 0.87, 0.78], [0.85, -1.51, -0.54], [0.47, -0.37, -1.28]]}, {"site": "O2", "mean": -1.81, "tensor": [[-1.16, -0.17, 0.28], [-0.28, -1.82, 1.03], [0.25, 1.0, -2.45]]}, {"site": "O3", "mean": -1.8, "tensor": [[-2.14, 0.71, -0.56], [0.73, -1.83, 0.44], [-0.64, 0.46, -1.45]]}, {"site": "O4", "mean": -1.71, "tensor": [[-1.5, -0.55, 0.09], [-0.71, -2.26, 0.47], [0.16, 0.61, -1.36]]}, {"site": "O5", "mean": -1.86, "tensor": [[-2.4, 0.39, 0.85], [0.65, -1.59, -0.6], [0.93, -0.47, -1.58]]}, {"site": "O6", "mean": -1.81, "tensor": [[-2.35, 0.98, -0.54], [0.74, -1.71, 0.4], [-0.46, 0.34, -1.37]]}, {"site": "O7", "mean": -1.77, "tensor": [[-1.29, -0.21, -0.57], [-0.27, -1.4, -0.68], [-0.58, -0.52, -2.64]]}], "infrared_active_frequencies_cm-1": [98, 108, 136, 164, 164, 174, 183, 189, 197, 209, 216, 228, 238, 252, 266, 274, 277, 290, 307, 326, 327, 336, 352, 354, 363, 381, 384, 399, 404, 421, 428, 434, 452, 461, 473, 509, 510, 533, 539, 546, 549, 567, 572, 587, 610, 617, 636, 757, 781, 934, 934, 1017, 1018, 1037, 1048, 1068, 1077, 1080, 1082, 1093, 1122, 1130, 1225], "permittivity_that_each_adds": [0.04, 0.06, 0.02, 0.0, 0.03, 0.02, 0.01, 0.02, 0.02, 0.02, 0.11, 0.03, 0.0, 0.06, 0.0, 0.3, 0.04, 0.13, 0.1, 0.01, 0.19, 0.01, 0.05, 0.17, 0.58, 0.01, 0.07, 0.0, 0.3, 0.05, 0.05, 0.01, 0.06, 0.06, 0.0, 0.01, 0.01, 0.09, 0.01, 0.09, 0.0, 0.0, 0.08, 0.03, 0.09, 0.01, 0.02, 0.03, 0.0, 0.03, 0.15, 0.03, 0.01, 0.0, 0.03, 0.05, 0.1, 0.15, 0.07, 0.0, 0.05, 0.06, 0.01], "other_optical_frequencies_cm-1": [], "highest_polar_longitudinal_frequency_cm-1": 1256}, "ground_state": {"method": "r²SCAN+U", "program": "dft", "energy_above_hull_meV_per_atom": 0, "magnetic_order": "ferromagnetic"}, "notes_on_the_results": {"notes": ["Of the 3.83 that the ions add to the mean permittivity, 0.58 comes from the vibration at 363 cm⁻¹ (kinetic energy 56% Li, 30% O and 11% V). The lowest vibration that adds 0.1 or more is at 216 cm⁻¹ (49% O, 26% V and 17% Li), and adds 0.11. The polar vibrations' mean frequency, weighted by what each adds and taken over inverse squares, is 330 cm⁻¹. That leaves out those under 108 cm⁻¹, which together add only 0.04.", "The lowest optical vibration's kinetic energy is 61% O and 31% P, and the highest one's 59% O and 41% P.", "For comparison, the crystal was relaxed again and calculated wholly in PBEsol, with a U of 2.4 eV on V. Its volume there is 0.5% larger. Its gap on the k-mesh is then 1.67 eV. That gives a mean electronic permittivity of 3.13 and a static one of 7.14, with the lowest vibration at 97 cm⁻¹. That relaxation, and any run in PBEsol with phonons or Berry phases, count in this record's times, but not in its values."]}, "run_times": {"this_property": ["r²SCAN+U finite-difference Γ-point phonons with their ground state (22 atoms, 60 k-points, spin-polarised): 56 min on 16 vCPUs (AMD EPYC).", "r²SCAN+U single point with Berry-phase polarisation, 67 runs (22 atoms, 120 k-points, spin-polarised): 23 to 75 s each on 16 vCPUs, summing to 39 min.", "HSE06 single point (22 atoms, 20 k-points, spin-polarised): 3.8 min on 16 vCPUs (AMD EPYC).", "HSE06 DFPT permittivity and Born charges with their ground state (22 atoms, 20 k-points, further k-points of its own for the field's response, spin-polarised): 5.1 min on 32 vCPUs (AMD EPYC).", "PBEsol+U single point, 4 runs (22 atoms, spin-polarised): from 11 s (20 k-points, light settings) to 24 s (40 k-points) on 4 vCPUs (AMD EPYC), summing to 64 s.", "PBEsol+U single point (22 atoms, 144 k-points, spin-polarised): 24 s on 16 vCPUs (AMD EPYC).", "PBEsol+U search for the lowest filling of the orbitals, 2 runs (22 atoms, 12 k-points, spin-polarised, light settings): 11 to 90 s each on 4 vCPUs.", "PBEsol+U relaxation (22 atoms, 40 k-points, spin-polarised, 6 steps): 18 s on 16 vCPUs (AMD EPYC).", "PBEsol+U single point with band energies, 3 runs (22 atoms, 144 k-points, spin-polarised): from 25 s (bands at 11 k-points) to 41 s (bands at 110 k-points) on 16 vCPUs (AMD EPYC), summing to 95 s.", "PBEsol+U DFPT Γ-point phonons, permittivity and Born charges with their ground state (22 atoms, 60 k-points, further k-points of its own for the field's response, spin-polarised): 3.8 min on 16 vCPUs (Intel Xeon).", "Together these used 31 vCPU-hours."]}}